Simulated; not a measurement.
{"formula": "Cu8Si", "space_group": "I4/mmm", "property": "pair of antisites", "of": {"defect": "Cu and Si on each other's sites", "charge": 0}, "method": {"name": "r²SCAN supercell, relaxed in a fixed cell", "program": "dft", "known_error": "It wasn't checked against measurement; in our tests larger cells changed it by up to 0.52 eV, and may change it by more where the two atoms aren't neighbours or leave their sites."}, "notes": ["Two nearby atoms of unlike elements, from among Cu and Si, were exchanged in a supercell of 72 atoms that repeats every 10.5 Å, and all atoms were relaxed in the fixed cell.", "An element's sites are numbered in the order in which the structure lists them."], "structure": {"cell": {"a": 7.544, "c": 3.642}, "sites": [["Cu", "8h", 0.335, 0.335, 0], ["Cu", "8i", 0.3321, 0, 0], ["Si", "2a", 0, 0, 0]], "relaxed_in": "r²SCAN", "starting_structure": "a calculated one from the Alexandria database"}, "values": {"energy_to_exchange_two_nearby_atoms_eV": -0.04}, "ground_state": {"method": "r²SCAN", "program": "dft", "energy_above_hull_meV_per_atom": 16, "magnetic_order": "none"}, "notes_on_the_results": {"notes": ["The cheapest pair is Cu2–Si (2.50 Å), whose exchange takes −0.04 eV. Since that is below zero, the crystal is lower with some atoms exchanged than in this order.", "The mean distance to the atoms that were nearest to each site goes from 2.54 to 2.53 Å with Si on Cu2's site (12 Cu) and from 2.52 to 2.54 Å with Cu on Si's site (11 Cu and 1 Si).", "The final run's finer k-points raised the swap's energy by 0.11 eV, which is included. A learned potential (PET-OMat) gave DFT its first guesses, and found no other low minimum by pushing the atoms around this pair, leaving aside any in which it goes back. Also relaxed: Cu1–Si (2.53 Å), 0.26 eV higher. That comparison is only on the relaxation's coarser k-points."]}, "run_times": {"this_property": ["The learned potential PET-OMat, relaxations of a supercell with an antisite pair (72 atoms, 2 defect positions): 30 s on 16 vCPUs (AMD EPYC).", "r²SCAN relaxation in a fixed cell, 3 runs (72 atoms, 3×3×3 k-mesh, 4 steps): 58 to 91 s each on 16 vCPUs (AMD EPYC), summing to 3.6 min.", "r²SCAN single point, 5 runs (72 atoms): from 85 s (3×3×3 k-mesh, spin-polarised) to 2.8 min (192 k-points) on 16 vCPUs (AMD EPYC), summing to 11 min.", "r²SCAN single point, 2 runs (9 atoms): 24 s (1,536 k-points) and 26 s (216 k-points) on 4 vCPUs (AMD EPYC).", "Together these used 4.1 vCPU-hours.", "Its runs, timed or not, include those on the perfect crystal."]}}